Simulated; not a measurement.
{"formula": "Ca2Ir3CuSn4", "space_group": "P-4m2", "property": "electric field gradients and quadrupole couplings", "method": {"name": "r²SCAN", "program": "dft", "known_error": "In our tests on 74 crystals, 83 quadrupole couplings of various elements lay typically 10% from the measured ones, and within 25% four times in five, though small ones can be far off."}, "notes": ["Spin–orbit coupling is left out, which can move the gradients at and beside Ir and Sn. In our tests it moved some heavy elements' by next to nothing, and Bi's in Bi₂Se₃ by over half."], "caution": "Some of these results are doubtful; see the notes after them.", "structure": {"cell": {"a": 4.448, "c": 10.874}, "sites": [["Ca", "2g", 0, 0.5, 0.2465], ["Ir", "1a", 0, 0, 0], ["Ir", "2g", 0, 0.5, 0.6335], ["Cu", "1b", 0.5, 0.5, 0], ["Sn", "1c", 0.5, 0.5, 0.5], ["Sn", "1d", 0, 0, 0.5], ["Sn", "2g", 0, 0.5, 0.8721]], "relaxed_in": "r²SCAN", "starting_structure": "a calculated one from the Alexandria database"}, "values": {"sites": null}, "ground_state": {"method": "r²SCAN", "program": "dft", "energy_above_hull_meV_per_atom": 87, "magnetic_order": "none"}, "notes_on_the_results": {"notes": ["The gradients are for atoms at rest. Vzz is the tensor's principal value of largest size, in 10²¹ V/m², and η its asymmetry. C_Q is the size of eQVzz/h, for ¹⁹¹Ir, which has spin 3/2 and Q = +816 mb (Stone, IAEA, INDC(NDS)-0833, 2021). A site's number counts its element's sites in the structure's order. None is given as a value, since a gradient at Ir didn't settle.", "The gradient at Ir1 didn't settle, since its Vzz of about −0.26 changes by 0.09 on a coarser mesh of k-points.", "At Ir2, Vzz = −8.33 along c (towards a neighbouring Sn) and η = 0.17, so ¹⁹¹Ir has C_Q = 164 MHz and its NQR line at 82.6 MHz.", "By Löwdin's projections, Ir2's d orbitals hold 8.30 electrons, and dxy + dx²−y² − (dxz + dyz)/2 − dz² is +0.02, with z along the axis of Vzz. These counts move charge from anions to cations, so they compare only between sites with like neighbours, and to about 0.03 electron. A positive imbalance makes Vzz more positive, but uneven p orbitals, which aren't counted, often outweigh it.", "Vzz at other sites: Ca +1.42, Cu +3.38, Sn1 −7.22, Sn2 −7.91, Sn3 +11.2.", "At another element's site that isn't called unsure, a coarser mesh of k-points may change the gradient by up to a quarter, or by 0.04 × 10²¹ V/m² where it is small."]}, "run_times": {"this_property": ["r²SCAN single point with electric field gradients (10 atoms, 1,960 k-points, 800 eV cutoff): 2.5 min on 16 vCPUs (Intel Xeon).", "r²SCAN single point with electric field gradients (10 atoms, 800 k-points, 800 eV cutoff): 5.0 min on 4 vCPUs (Intel Xeon).", "r²SCAN single point (10 atoms, 384 k-points): 50 s on 4 vCPUs (Intel Xeon).", "Together these used 62 vCPU-minutes."]}}